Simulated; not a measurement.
{"formula": "Mn2AsP", "space_group": "P-6m2", "property": "orbital make-up of the electronic states", "method": {"name": "r²SCAN, with Löwdin's projections of the states", "program": "our DFT code", "known_error": "In our tests on 61 crystals, our DFT code and VASP agreed within 0.05 eV on a centre and 1 point on a share nine times in ten, but another choice of orbitals often changes a share by 10 to 60% of itself, and typically moves a centre by 0.1 eV, or by 0.3 for an early metal's d and 0.7 for a metal's p."}, "notes": ["Our DFT code projects the states on free atoms' orbitals, made orthogonal by Löwdin's method, and our own script averages over energy, so counts and shares are approximate.", "A shell's centre is the mean energy of the middle 80% of its filled states, over all its element's atoms, and its marks are the means around their 10% and 90% points. Its count includes its share of the bonds, so a formally empty shell has one too.", "Energies are from the Fermi level, and states are counted down to −12 eV, or −17 for As 4s, As 4p and P 3p. A shell may have gaps between its marks, so its centre is a mean and needn't be a level. Weight in a distant band can pull a mark far out, and the centre too.", "Densities of states are of both spins, and are converged to about 5%, except beside narrow peaks and in dips. Those at the Fermi level are averaged over about 0.1 eV, so beside a steep edge they take in its tail.", "The rest of the states lies in shells that aren't named, such as most elements' outer s, or in no orbital, as between the atoms. Most metals' empty p shells aren't projected on, so their neighbours' counts and shares take in part of that weight.", "The remaining notes are on the crystal's structure and ground state.", "r²SCAN can give a metal moments that are too large, or that the real one lacks, and can choose the wrong order.", "r²SCAN's large moments on Mn made several metals' volumes over 5% too large in our tests."], "caution": "The crystal's structure or ground state is in some doubt; see the notes after the results.", "structure": {"cell": {"a": 3.563, "c": 5.678}, "sites": [["Mn", "2g", 0, 0, 0.2636], ["As", "1c", "1/3", "2/3", 0], ["P", "1f", "2/3", "1/3", 0.5]], "relaxed_in": "r²SCAN", "starting_structure": "a calculated one from the Open Quantum Materials Database"}, "values": {"filled_shells": {"Mn 3d": {"electrons_per_atom": 5.6, "centre_eV": -3.34, "lower_mark_eV": -5.2, "upper_mark_eV": -1.2}, "As 4s": {"electrons_per_atom": 1.7, "centre_eV": -11.77, "lower_mark_eV": -13.0, "upper_mark_eV": -7.3}, "As 4p": {"electrons_per_atom": 3.9, "centre_eV": -3.99, "lower_mark_eV": -6.2, "upper_mark_eV": -1.6}, "P 3p": {"electrons_per_atom": 4.0, "centre_eV": -3.96, "lower_mark_eV": -6.2, "upper_mark_eV": -1.2}}, "states_at_the_fermi_level_per_eV_per_atom": 0.44, "mean_states_per_eV_per_atom_in_ranges_from_the_fermi_level": {"−1.5 to 0 eV": 0.45, "−0.3 to 0 eV": 0.33, "0 to 0.3 eV": 0.57, "0 to 1.5 eV": 0.71}, "shares_at_the_fermi_level_percent": {"Mn 3d": 58, "As 4p": 20, "P 3p": 9, "As 4s": 2, "the rest": 11}, "states_at_the_fermi_level_per_eV_per_atom_of_its_element": {"Mn 3d": 0.51, "As 4s": 0.028, "As 4p": 0.36, "P 3p": 0.16}}, "ground_state": {"method": "r²SCAN", "program": "our DFT code", "energy_above_hull_meV_per_atom": 18, "magnetic_order": "antiferromagnetic"}, "notes_on_the_results": {"notes": ["Within 1.5 eV of the Fermi level the density of states, per eV and atom and averaged over about 0.1 eV, is highest (1.08) at +1.00 eV. Within 1.5 eV of the Fermi level it is lowest (0.26) at −0.35 eV.", "The remaining notes are on the crystal's structure and ground state.", "The crystal's relaxation began in space group Pmn2_1 with 8 atoms in the primitive cell, and ended within 0.03 Å of the higher symmetry of space group P-6m2.", "Against the structure on which the magnetic orders were first compared, the lowest one's relaxation strains the crystal by up to 2.2%."]}, "run_times": {"this_property": ["Our DFT code, r²SCAN single point with density of states (16 atoms, 180 k-points, 1,188-point k-mesh for the density of states, spin-polarised): 94 s on 16 vCPUs (AMD EPYC)."]}}